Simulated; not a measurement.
{"formula": "BiTiNbO6", "space_group": "P1", "property": "surface energy and band edges", "of": {"face": "(0 1 2)", "terminations": ["O, with O at 0.33 Å and O at 0.42 Å beneath it as cut", "O, with O at 0.37 Å and O at 0.49 Å beneath it as cut"]}, "method": {"name": "r²SCAN on a slab", "program": "dft"}, "notes": ["The cut breaks 4.3 Bi–O (2.18 to 2.59 Å), 2.9 Nb–O (1.95 to 1.99 Å) and 2.9 Ti–O (1.92 to 2.03 Å) bonds per nm², besides 1.4 Bi–O (2.70 Å) contacts, for the two new faces together.", "The slab's two sides differ, so its energy and stress are their means, and any pair of numbers is in the order of the terminations.", "The slab is bare and stoichiometric. A learned potential (PET-OMat) chose its cut.", "The values leave out spin–orbit coupling.", "The remaining notes are on the crystal's structure and ground state.", "With spin–orbit coupling a gap in r²SCAN is usually too narrow, so it needn't be nearer the real one than the gap without."], "caution": "Some of these results are doubtful; see the notes after them.", "structure": {"cell": {"a": 5.286, "b": 6.944, "c": 7.569, "alpha": 67.96, "beta": 69.97, "gamma": 81.75}, "sites": [["Bi", "1a", 0, 0, 0], ["Bi", "1a", 0.4645, 0.9902, 0.5027], ["Ti", "1a", 0.0103, 0.3565, 0.2367], ["Ti", "1a", 0.5243, 0.3655, 0.7208], ["Nb", "1a", 0.4336, 0.5996, 0.2819], ["Nb", "1a", 0.9295, 0.5887, 0.7968], ["O", "1a", 0.0111, 0.849, 0.7804], ["O", "1a", 0.1565, 0.6586, 0.1667], ["O", "1a", 0.1975, 0.3765, 0.9472], ["O", "1a", 0.2458, 0.5778, 0.5661], ["O", "1a", 0.2853, 0.2934, 0.3489], ["O", "1a", 0.4188, 0.1124, 0.739], ["O", "1a", 0.5664, 0.8641, 0.188], ["O", "1a", 0.6477, 0.6586, 0.6898], ["O", "1a", 0.7082, 0.4281, 0.4384], ["O", "1a", 0.7355, 0.5167, 0.0835], ["O", "1a", 0.7966, 0.2865, 0.8293], ["O", "1a", 0.8782, 0.0978, 0.3176]], "relaxed_in": "r²SCAN", "starting_structure": "a calculated one from the Materials Project", "slab": {"atoms": 90, "thickness_A": 17.5, "surface_cell": {"a": 5.29, "b": 13.09, "gamma": 92.6}}}, "values": {"mean_surface_energy_J_per_m2": null, "ionisation_energy_eV": null, "electron_affinity_eV": null}, "ground_state": {"method": "r²SCAN", "program": "dft", "energy_above_hull_meV_per_atom": 10, "magnetic_order": "none"}, "notes_on_the_results": {"notes": ["As cut, the slab has an electric field inside, from a polar cut or from charge that passes between its sides, and it wasn't relaxed. Another termination of this face needn't have one. Such a field tilts a slab's levels, and makes its energy depend on its thickness. So its figures are unreliable, and none is given as a value.", "The remaining notes are on the crystal's structure and ground state.", "Without spin–orbit coupling, a wide gap in r²SCAN of an oxide of Bi is typically within about 10% of the measured edge of absorption."], "on_the_method": {"known_error": "None applies, since it gives no value."}}, "run_times": {"this_property": ["The learned potential PET-OMat, first guess at the structure, which DFT may not use (18 atoms): 18 s on 4 vCPUs (AMD EPYC).", "The learned potential PET-OMat, screening and relaxations of candidate slabs, 5 runs (at most 128 atoms): from 2.6 min (1 face) to 12 min (16 faces) on 16 vCPUs (AMD EPYC), summing to 26 min.", "r²SCAN single point, 17 runs: from 10 s (36 atoms, 24 k-points) to 7.7 min (108 atoms, 48 k-points, cell with vacuum) on 16 vCPUs (AMD EPYC), summing to 26 min.", "r²SCAN single point, 3 runs (18 atoms): from 27 s (54 k-points) to 28 s (60 k-points) on 4 vCPUs (AMD EPYC), summing to 82 s.", "r²SCAN relaxation in a fixed cell, 2 runs (6 k-points, cell with vacuum): 54 s (72 atoms, 7 steps) and 2.3 min (108 atoms, 11 steps) on 16 vCPUs (AMD EPYC).", "r²SCAN single point with band energies (108 atoms, 6 k-points, bands at 17 k-points, cell with vacuum): 2.3 min on 16 vCPUs (AMD EPYC).", "r²SCAN single point with band energies, 2 runs (18 atoms, bands at 1 k-point): 22 s (36 k-points) and 25 s (45 k-points) on 4 vCPUs (AMD EPYC).", "HSE06 single point with band energies (18 atoms, 45 k-points, bands at 7 k-points): 37 s on 16 vCPUs (AMD EPYC).", "HSE06 single point (72 atoms, 4 k-points, cell with vacuum): 2.3 min on 16 vCPUs (AMD EPYC).", "Together these used 16 vCPU-hours.", "These runs were for 8 cuts of its faces together."]}}